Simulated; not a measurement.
{"formula": "Ga3SiCN3", "space_group": "Pm", "property": "second-order optical susceptibility", "method": {"name": "r²SCAN perturbation theory to third order, for the electrons at low frequency with the ions held", "program": "The DFT code, with our own scripts for the figures over directions", "known_error": "In our tests on 17 crystals with gaps over 1.5 eV in r²SCAN, a main entry was typically 15% from the one measured with infrared light and at worst 3 times it, in NaNO₂, and small entries were far rougher."}, "notes": ["The response has local fields but no excitons, and keeps r²SCAN's own gap, which is about 3.0 eV on its k-mesh, though a mesh can miss the band edges.", "d is half of χ⁽²⁾, in Voigt's notation with x, y and z along a, b and c. Symmetry, and Kleinman's at low frequency, gives the entries that aren't listed, and all change sign in the inverted crystal.", "A powder's d is Kurtz and Perry's root mean square over orientations, which ignores phase matching. The largest d is a size, without its sign.", "The remaining notes are on the crystal's structure and ground state.", "The gap in r²SCAN is typically 20 to 30% too narrow, by our tests."], "values": {"powder_d_pm_per_V": 4.32, "largest_d_with_pump_and_harmonic_polarised_alike_pm_per_V": 6.5, "light_polarised_for_that_d": "at θ = 61° from z and φ = 118° from x", "d_pm_per_V": {"d11": 4.8, "d12": -4.43, "d13": -3.6, "d32": 2.98, "d31": -0.22, "d33": 0.06}, "refractive_indices_for_light_polarised": {"along b": 2.351, "at θ = 1° from z and φ = 0° from x": 2.361, "at θ = 89° from z and φ = 180° from x": 2.397}, "miller_ratio_pm_per_V": 0.044}, "structure": {"cell": {"a": 5.141, "b": 3.145, "c": 5.457, "beta": 90.33}, "sites": [["Ga", "1a", 0, 0, 0], ["Ga", "1a", 0.4956, 0, 0.6673], ["Ga", "1b", 0.4999, 0.5, 0.1746], ["Si", "1b", 0.9971, 0.5, 0.5007], ["C", "1a", 0.8829, 0, 0.6503], ["N", "1a", 0.3805, 0, 0.0061], ["N", "1b", 0.3446, 0.5, 0.5006], ["N", "1b", 0.8839, 0.5, 0.1908]], "relaxed_in": "r²SCAN", "starting_structure": "a calculated one from the Open Quantum Materials Database"}, "ground_state": {"method": "r²SCAN", "program": "dft", "energy_above_hull_meV_per_atom": 52, "magnetic_order": "none"}, "notes_on_the_results": {"notes": ["Miller's ratio is the powder's d over the cube of the mean linear susceptibility. The run bounds its own numerical error at 0.01 pm/V in an entry of d."]}, "run_times": {"this_property": ["r²SCAN DFPT Raman tensors and χ⁽²⁾ with their ground state (8 atoms, 45 k-points, 462-point k-mesh for the density and further k-points of its own for the field's response): 95 s on 16 vCPUs (AMD EPYC)."]}}